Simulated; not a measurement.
{"material": "CoAl(110) on NaTaO₃(001) (orthorhombic perovskite structure)", "family": "metal films on ceramics with which they would react", "design": {"metal": "CoAl(110)", "substrate": "NaTaO3(001)"}, "interface": "CoAl(110) on NaTaO₃(001) (orthorhombic perovskite structure)", "metal_structure": "caesium chloride", "model": "A clean film on a clean face, at 0 K. It is strained to a common cell with at least six of its atoms to a layer, and never to a smaller one or a multiple of that, even where the two lattices match, so it usually meets the face at many different sites. The work of adhesion is the work to part them, or twice the metal's surface energy if that is less. The contact angle follows from it by the Young–Dupré equation.", "method": "r²SCAN+rVV10 with PAW at 450 eV, in the DFT code. The learned potential PET-MAD searched for the face's reconstruction and the film's placing, and DFT relaxed the lowest that it found, with the ceramic's lower half held and the film's outer layers rigid. There is no dipole correction. Each material's crystal and surface energy, and an insulator's band edges, were calculated once beforehand, and aren't among this design's timed runs.", "check_against_measurements": {"summary": "This method failed its check. On 45 pairs that would react, changes in the work of adhesion were 1.3 J/m² from those of liquid drops, mostly read at second hand, where 0.45 was allowed and predicting none gives 0.94. Under half of the large changes had the right sign. The drops' works were divided by 0.78, for temperature. A real drop lies on the products of its reaction, while this film lies on the unreacted crystal. The angle was not scored, and the height and any barrier are unchecked.", "properties": {}}, "warnings": ["A barrier below about 1 eV may be no barrier at all, since r²SCAN's Fermi level stops near its own conduction edge, which lies up to 0.8 eV below HSE06's.", "There is no Hubbard U, and no spin unless the metal is a magnet, so electrons that pass to the oxide's cations are poorly described.", "The film is perfectly ordered, and none of its elements is let gather at a face. Its contact angle is only formal."], "caution": "Some of these results are doubtful; see the notes after them.", "work_of_adhesion_J_per_m2": 1.13, "work_to_part_J_per_m2": 1.13, "work_to_part_before_sides_relax_J_per_m2": 3.1, "work_to_part_by_PET_MAD_J_per_m2": 0.81, "given_back_as_sides_relax_J_per_m2": {"film": 0.17, "ceramic": 1.8}, "contact_angle_degrees": 125, "metal_surface_energy_J_per_m2": 2.67, "ceramic_surface_energy_mean_of_both_faces_J_per_m2": 1.4, "first_layer_above_highest_ceramic_atom_angstrom": 1.35, "first_layer_to_nearest_ceramic_atom": {"Al–O": {"least_angstrom": 1.86, "mean_angstrom": 2.16, "film_atoms": 4, "film_atoms_near_the_least": 3, "near_means_within_angstrom": 0.35}, "Al–Na": {"least_angstrom": 2.94, "mean_angstrom": 3.07, "film_atoms": 4, "film_atoms_near_the_least": 4, "near_means_within_angstrom": 0.35}, "Al–Ta": {"least_angstrom": 3.05, "mean_angstrom": 3.36, "film_atoms": 4, "film_atoms_near_the_least": 2, "near_means_within_angstrom": 0.35}, "Co–O": {"least_angstrom": 1.98, "mean_angstrom": 2.07, "film_atoms": 4, "film_atoms_near_the_least": 4, "near_means_within_angstrom": 0.35}, "Co–Na": {"least_angstrom": 3.23, "mean_angstrom": 3.7, "film_atoms": 4, "film_atoms_near_the_least": 2, "near_means_within_angstrom": 0.35}, "Co–Ta": {"least_angstrom": 2.49, "mean_angstrom": 2.92, "film_atoms": 4, "film_atoms_near_the_least": 2, "near_means_within_angstrom": 0.35}}, "in_the_top_angstrom_of_a_cell_of_the_bare_face": "4 O and 2 Na", "area_angstrom2": 42.6, "film_principal_strains": [-0.0234, -0.0285], "angle_as_laid_between_film_shortest_in_plane_bond_and_face_shortest_repeat_degrees": 54.6, "k_mesh": [5, 3, 1], "electron_barrier_with_HSE06_edges_eV": -0.08, "ceramic_HSE06_gap_on_its_mesh_eV": 4.28, "barrier_range_over_the_middle_atoms_eV": 0.46, "barrier_definition": "The bulk's HSE06 conduction edge, lined up on the electrostatic potential at the slab's middle atoms, less the slab's r²SCAN+rVV10 Fermi level. The range is the span of those atoms' line-ups. That span is between single sites of a thin, relaxed slab, and isn't the mean's error. In 173 test designs the innermost atoms alone moved the mean by at most about 0.25 eV.", "bulk_HSE06_and_r2SCAN_edges_seconds_on_16_CPUs": 293, "crystals": ["NaTaO₃ is indexed in Pnma, with a = 5.504 Å, b = 7.742 Å, c = 5.435 Å, as DFT relaxed it. It started from the Crystallography Open Database's entry 2310716, which PET-MAD relaxed first.", "CoAl is indexed in Pm-3m, with a = 2.818 Å, as DFT relaxed it. It started from the Materials Project's entry mp-284, which PET-MAD relaxed first."], "structure_relaxed_by_PET_MAD": {"cell_angstrom": [[5.504, 0.0, 0.0], [0.0, 7.742, 0.0], [0.0, 0.0, 28.708]], "elements": ["O", "O", "O", "Na", "Ta", "Ta", "Na", "O", "O", "O", "O", "O", "O", "Na", "Ta", "Ta", "Na", "O", "O", "O", "O", "O", "O", "Na", "Ta", "Ta", "Na", "O", "O", "O", "O", "O", "O", "Na", "Ta", "Ta", "Na", "O", "O", "O", "Al", "Al", "Al", "Al", "Co", "Co", "Co", "Co", "Al", "Al", "Al", "Al", "Co", "Co", "Co", "Co", "Al", "Al", "Al", "Al", "Co", "Co", "Co", "Co", "Al", "Al", "Al", "Al", "Co", "Co", "Co", "Co"], "positions_angstrom": [[1.671, 3.806, 5.5], [1.671, 0.068, 5.5], [5.296, 5.808, 6.092], [2.882, 1.936, 6.284], [0.219, 7.708, 6.546], [0.219, 3.908, 6.546], [2.884, 5.808, 6.002], [5.274, 1.937, 6.453], [3.812, 4.049, 7.518], [3.812, 7.566, 7.518], [1.047, 4.083, 8.182], [1.047, 7.533, 8.182], [2.613, 1.936, 8.829], [5.495, 5.808, 9.321], [2.897, 0.017, 9.145], [2.897, 3.856, 9.145], [0.255, 1.936, 9.333], [2.808, 5.807, 9.508], [4.342, 3.581, 10.346], [4.342, 0.29, 10.346], [1.592, 3.62, 10.822], [1.6, 0.256, 10.829], [0.06, 5.815, 11.69], [2.908, 1.961, 11.926], [0.103, 0.043, 11.95], [0.084, 3.855, 11.943], [2.762, 5.807, 11.893], [5.274, 1.935, 12.252], [3.944, 4.142, 13.19], [4.0, 7.384, 13.28], [1.162, 3.938, 13.553], [1.197, 7.727, 13.553], [2.709, 1.956, 14.399], [0.05, 5.839, 14.338], [2.822, 7.76, 14.734], [2.801, 3.89, 14.718], [0.205, 1.978, 14.47], [2.321, 5.812, 14.922], [4.475, 4.496, 15.812], [4.512, 0.611, 15.829], [4.663, 5.74, 17.201], [4.653, 9.62, 17.202], [1.912, 5.778, 16.945], [1.892, 9.627, 17.166], [3.306, 7.673, 17.224], [3.303, 3.769, 17.215], [6.008, 7.652, 17.191], [6.021, 3.77, 17.182], [4.665, 7.708, 19.231], [4.664, 3.847, 19.225], [1.898, 7.71, 19.186], [1.899, 3.846, 19.18], [3.268, 5.778, 19.191], [3.277, 9.65, 19.222], [6.046, 5.776, 19.199], [6.032, 9.65, 19.228], [4.656, 5.784, 21.215], [4.656, 9.655, 21.215], [1.904, 5.784, 21.215], [1.904, 9.655, 21.215], [3.28, 7.719, 21.215], [3.28, 3.848, 21.215], [6.032, 7.719, 21.215], [6.032, 3.848, 21.215], [4.656, 7.719, 23.208], [4.656, 3.848, 23.208], [1.904, 7.719, 23.208], [1.904, 3.848, 23.208], [3.28, 5.784, 23.208], [3.28, 9.655, 23.208], [6.032, 5.784, 23.208], [6.032, 9.655, 23.208]]}, "structure_relaxed_by_DFT": {"cell_angstrom": [[5.504, 0.0, 0.0], [0.0, 7.742, 0.0], [0.0, 0.0, 28.708]], "elements": ["O", "O", "O", "Na", "Ta", "Ta", "Na", "O", "O", "O", "O", "O", "O", "Na", "Ta", "Ta", "Na", "O", "O", "O", "O", "O", "O", "Na", "Ta", "Ta", "Na", "O", "O", "O", "O", "O", "O", "Na", "Ta", "Ta", "Na", "O", "O", "O", "Al", "Al", "Al", "Al", "Co", "Co", "Co", "Co", "Al", "Al", "Al", "Al", "Co", "Co", "Co", "Co", "Al", "Al", "Al", "Al", "Co", "Co", "Co", "Co", "Al", "Al", "Al", "Al", "Co", "Co", "Co", "Co"], "positions_angstrom": [[1.671, 3.806, 5.5], [1.671, 0.068, 5.5], [5.296, 5.808, 6.092], [2.882, 1.936, 6.284], [0.219, 7.708, 6.546], [0.219, 3.908, 6.546], [2.884, 5.808, 6.002], [5.274, 1.937, 6.453], [3.812, 4.049, 7.518], [3.812, 7.566, 7.518], [1.047, 4.083, 8.182], [1.047, 7.533, 8.182], [2.613, 1.936, 8.829], [5.495, 5.808, 9.321], [2.897, 0.017, 9.145], [2.897, 3.856, 9.145], [0.255, 1.936, 9.333], [2.808, 5.807, 9.508], [4.342, 3.581, 10.346], [4.342, 0.29, 10.346], [1.603, 3.608, 10.785], [1.61, 0.255, 10.792], [0.086, 5.806, 11.647], [2.925, 1.978, 11.938], [0.124, 0.03, 11.95], [0.101, 3.853, 11.947], [2.774, 5.789, 11.92], [5.311, 1.924, 12.229], [3.981, 4.112, 13.154], [4.043, 7.357, 13.242], [1.2, 3.95, 13.515], [1.24, 7.699, 13.509], [2.684, 1.95, 14.38], [0.088, 5.847, 14.312], [2.875, 7.766, 14.709], [2.839, 3.905, 14.721], [0.273, 1.996, 14.439], [2.32, 5.809, 14.906], [4.505, 4.548, 15.763], [4.54, 0.691, 15.758], [4.674, 5.779, 17.156], [4.664, 9.657, 17.154], [1.922, 5.805, 16.924], [1.904, 9.659, 17.134], [3.326, 7.706, 17.153], [3.32, 3.802, 17.16], [6.008, 7.68, 17.125], [6.026, 3.797, 17.108], [4.678, 7.742, 19.188], [4.68, 3.881, 19.184], [1.91, 7.739, 19.129], [1.91, 3.878, 19.126], [3.281, 5.809, 19.116], [3.29, 9.68, 19.152], [6.058, 5.808, 19.121], [6.043, 9.68, 19.155], [4.668, 5.813, 21.162], [4.668, 9.684, 21.162], [1.916, 5.813, 21.162], [1.916, 9.684, 21.162], [3.292, 7.748, 21.162], [3.292, 3.877, 21.162], [6.044, 7.748, 21.162], [6.044, 3.877, 21.162], [4.668, 7.748, 23.155], [4.668, 3.877, 23.155], [1.916, 7.748, 23.155], [1.916, 3.877, 23.155], [3.292, 5.813, 23.155], [3.292, 9.684, 23.155], [6.044, 5.813, 23.155], [6.044, 9.684, 23.155]]}, "notes_on_the_results": {"known_limit": "The work to part is the strained film's, while the metal's surface energy is the unstrained one. The contact angle, the cap on the work of adhesion and any interface energy therefore mix the two, and may be biased where the strain changes the film's area by over 5%, as it does in this cell. The size of that bias wasn't calculated. The size of a negative barrier is unsure. Such a value says only that this method finds no barrier, with r²SCAN+rVV10's Fermi level above even HSE06's bulk conduction edge. Electrons can then enter the ceramic and bend its bands over 1 to 3 nm, so the value depends on the depth at which it's read, which here is the middle of a thin slab. On TiO₂ and titanates, and less so on NaTaO₃ and WO₃, a negative value may come more from the line-up than from bending, as it depends on which atoms place the edge. Which atoms place the edge correctly wasn't established.", "warnings": ["By PET-MAD's energies of known phases, these two would react, by 0.09 eV an atom. This is their contact before any new phase has grown."]}, "run_times": ["search of a film's placings with PET-MAD (72 atoms): 100 s on 16 vCPUs (AMD EPYC).", "r²SCAN+rVV10 relaxation of a slab, 5 runs (32 to 72 atoms): 50 to 203 s each on 16 vCPUs (AMD EPYC, Intel Xeon).", "r²SCAN+rVV10 levels of a slab (72 atoms): 45 s on 16 vCPUs (Intel Xeon)."]}